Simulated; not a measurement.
{"formula": "Sc3MgAg4", "space_group": "P4/mmm", "property": "electric field gradients and quadrupole couplings", "method": {"name": "r²SCAN", "program": "dft", "known_error": "In our tests on 74 crystals, 83 quadrupole couplings of various elements lay typically 10% from the measured ones, and within 25% four times in five, though small ones can be far off."}, "notes": ["The gradients are for atoms at rest. Vzz is the tensor's principal value of largest size. A coupling is the size of eQVzz/h, for the isotope's tabulated quadrupole moment Q (Stone, IAEA, INDC(NDS)-0833, 2021). A site's number counts its element's sites in the structure's order."], "caution": "Some of these results are doubtful; see the notes after them.", "structure": {"cell": {"a": 3.39, "c": 13.579}, "sites": [["Sc", "1a", 0, 0, 0], ["Sc", "2g", 0, 0, 0.2537], ["Mg", "1b", 0, 0, 0.5], ["Ag", "2h", 0.5, 0.5, 0.128], ["Ag", "2h", 0.5, 0.5, 0.3783]], "relaxed_in": "r²SCAN", "starting_structure": "a calculated one from the Alexandria database"}, "values": {"sites": {"Sc1": {"Vzz_1e21_V_per_m2": -0.43, "asymmetry": 0.0, "Vzz_axis": "along c", "isotope": "45Sc", "quadrupole_coupling_size_MHz": 2.31, "highest_NQR_line_MHz": 0.495}, "Sc2": {"Vzz_1e21_V_per_m2": -0.14, "asymmetry": 0.0, "Vzz_axis": "along c", "isotope": "45Sc", "quadrupole_coupling_size_MHz": 0.753, "highest_NQR_line_MHz": 0.161}, "Mg": {"Vzz_1e21_V_per_m2": -0.4, "asymmetry": 0.0, "isotope": "25Mg", "quadrupole_coupling_size_MHz": 1.94, "highest_NQR_line_MHz": 0.583}, "Ag1": {"Vzz_1e21_V_per_m2": 0.21, "asymmetry": 0.0}, "Ag2": {"Vzz_1e21_V_per_m2": -1.28, "asymmetry": 0.0}}}, "ground_state": {"method": "r²SCAN", "program": "dft", "energy_above_hull_meV_per_atom": 12, "magnetic_order": "none"}, "notes_on_the_results": {"notes": ["At Mg, Ag1 and Ag2, a coarser mesh of k-points may change the gradient by up to a quarter, or by 0.04 × 10²¹ V/m² where it is small."]}, "run_times": {"this_property": ["r²SCAN single point with electric field gradients (8 atoms, 2,592 k-points): 17 s on 16 vCPUs (AMD EPYC).", "r²SCAN single point with electric field gradients (8 atoms, 1,176 k-points): 23 s on 4 vCPUs (AMD EPYC).", "Together these used 6.1 vCPU-minutes."]}}